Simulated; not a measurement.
{"formula": "LaCm(PO4)2", "space_group": "I-4m2", "property": "band gap", "method": {"name": "HSE06, without phonons or spin–orbit coupling, but for the values that name the coupling", "program": "our DFT code", "known_error": "We have no test on such magnets, and in our tests on four magnetic dioxides of actinides HSE06 missed the measured gap by 0.3 eV on average."}, "notes": ["The least direct gap is taken within one spin.", "HSE06's band edges were sought on its k-mesh, at points where the ground state's bands lie at or near their edges, and where its own levels pointed to a narrower gap. So a place that symmetry doesn't fix is usually taken from those bands, and is only rough.", "That is with the moments along c, and is only an estimate, since a magnet's band edges may be other states in the two methods.", "Coordinates of k are in the reciprocal axes of the conventional cell.", "The remaining notes are on the crystal's structure and ground state.", "Nearly all the compounds of Cm from which the hull is built are copies of like elements' compounds, so a missing competing phase is likelier than usual.", "r²SCAN can choose the wrong magnetic order, or give one to a crystal that really has none."], "caution": "The crystal's structure or ground state is in some doubt; see the notes after the results.", "values": {"band_gap_eV": 6.9, "gap_type": "between opposite spins", "valence_top_at": "near k = (0, 0, 0.5)", "conduction_bottom_at": "Γ", "least_direct_gap_eV": 7.05, "least_direct_gap_at": "Γ", "band_gap_with_spin_orbit_eV": 6.11}, "structure": {"cell": {"a": 7.155, "c": 6.266}, "sites": [["La", "2a", 0, 0, 0], ["Cm", "2c", 0, 0.5, 0.25], ["P", "2b", 0, 0, 0.5], ["P", "2d", 0, 0.5, 0.75], ["O", "8i", 0.1718, 0, 0.6496], ["O", "8i", 0.3312, 0, 0.0968]], "relaxed_in": "r²SCAN", "starting_structure": "a guess, made by putting other elements into another crystal's structure, with its cell estimated from like compounds, by learned potentials and a fit to DFT's volumes"}, "ground_state": {"method": "r²SCAN", "program": "our DFT code", "energy_above_hull_meV_per_atom": 31, "band_gap_eV": 4.65, "band_gap_with_spin_orbit_eV": 3.86, "magnetic_order": "ferromagnetic", "kind_of_order_is_decided_in_this_method": false}, "repeats": [{"of": "relaxation and ground state", "report": ["VASP relaxed LaCm(PO₄)₂ again in r²SCAN, from our DFT code's structure but with its own starting spins, with VASP's own PAW files and energies of the elements. Our DFT code's values are in brackets.", "It has space group I-4m2, with a = 7.150 Å (7.155 Å), c = 6.263 Å (6.266 Å), and no atom shifted by more than 0.001 Å within the cell.", "Formation energy: −3.194 eV per atom (−3.197).", "Volume: 13.34 Å³ per atom (13.36).", "Gap in HSE06: 6.95 eV (6.90).", "Gap in r²SCAN: 4.79 eV (4.65).", "Net moment: 7.00 μB per formula unit (7.00).", "Largest site moment: 6.39 μB (6.51).", "Magnetism: undecided, since the lowest states are too close to rank with confidence. One has opposed spins and no net moment, and the results here are for another, which is ferromagnetic, with a net moment of 7.00 μB per formula unit (μ₀M = 0.510 T). The moments within atomic spheres, whose radii are about 0.4 of each atom's shortest bond and so grow with it, are Cm 6.39 μB.", "No state is clearly lower than this one, of those found from five collinear starts. On the structure relaxed from parallel spins, rougher runs with fewer k-points give the states these energies in meV per Cm, by the share of Cm–Cm pairs that are opposed: half at 5.95 Å, all at 6.26 Å and all at 7.15 Å, −4.0; half at 5.95 Å, none at 6.26 Å and all at 7.15 Å, −1.3; half at 5.95 Å, all at 6.26 Å and half at 7.15 Å, −0.9; parallel, 0; all at 5.95 Å, none at 6.26 Å and none at 7.15 Å, +3.1. With the full k-points, and relaxed only where that promised a gain, the best other state (half at 5.95 Å, none at 6.26 Å and all at 7.15 Å) lies 0.3 meV per Cm lower. That is within these runs' error, and here parallel spins are shown. The gap depends on the order: in r²SCAN and on the same k-points, the other state, with opposed spins and no net moment, has a gap that is 0.07 eV wider.", "For the gap, VASP ran HSE06 on a coarse k-mesh. Its gap is corrected by the change in our DFT code's from that mesh to the ground state's, which is under 0.01 eV."], "run_times": {"this_calculation": ["Our DFT code, HSE06 single point with band energies (12 atoms, 3×3×3 k-mesh, bands at 2 k-points, spin-polarised): 51 s on 16 vCPUs (AMD EPYC)."]}}], "notes_on_the_results": {"notes": ["The valence top is in the majority spin, and the conduction bottom in the other.", "The gap with spin–orbit coupling is HSE06's, less the 0.79 eV that the coupling takes from the gap in r²SCAN on this structure.", "The remaining notes are on the crystal's structure and ground state.", "The magnetic order is undecided, since the lowest states are too close to rank with confidence.", "The gap depends on the order: in r²SCAN and on the same k-points, another state, with opposed spins and no net moment, has a gap that is 0.07 eV wider."]}, "run_times": {"this_property": ["Our DFT code, HSE06 single point with band energies (12 atoms, 32 k-points, bands at 4 k-points, spin-polarised): 73 s on 16 vCPUs (Intel Xeon)."]}}